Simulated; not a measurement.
{"formula": "FeIr2", "space_group": "Cmcm", "property": "altermagnetism and spin splitting", "method": {"name": "r²SCAN", "program": "dft", "known_error": "Its classing of a given order agreed with a second analysis for all 137 antiferromagnets in our tests, so it is as sure as the calculated order and structure."}, "notes": ["The values leave out spin–orbit coupling.", "The remaining notes are on the crystal's structure and ground state.", "r²SCAN puts the magnetic metals Cr, Fe and Co too low in energy beside many of their compounds, so one that has been made can seem unstable, most of all where that element is among its competing phases.", "r²SCAN can give a metal moments that are too large, or that the real one lacks, and can choose the wrong order."], "caution": "The crystal's structure or ground state is in some doubt; see the notes after the results.", "values": {"is_altermagnet": false, "largest_spin_moment_within_a_sphere_μB": 3.12}, "structure": {"cell": {"a": 3.709, "b": 11.455, "c": 3.842}, "sites": [["Fe", "4c", 0, 0.0854, 0.25], ["Ir", "4c", 0, 0.4184, 0.25], ["Ir", "4c", 0, 0.7492, 0.25]], "relaxed_in": "r²SCAN", "starting_structure": "a calculated one from the Alexandria database"}, "ground_state": {"method": "r²SCAN", "program": "dft", "energy_above_hull_meV_per_atom": 52, "magnetic_order": "antiferromagnetic"}, "notes_on_the_results": {"notes": ["In the calculated order, spins are opposed in half of the Fe–Fe pairs at 2.74 Å and in none at 3.71 Å. The real crystal's pattern can be another.", "It isn't an altermagnet, since a translation takes one spin's atoms to the other's, which makes the two spins' bands the same at every k-point. None of the orders that were searched is one.", "The remaining notes are on the crystal's structure and ground state.", "In its magnetic order, a distortion shifts atoms by up to 0.01 Å, which is averaged out in the structure that is given."]}}